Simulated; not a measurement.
{"formula": "TlPbNpCl6", "space_group": "P-31c", "property": "magnetic ground state among collinear orders", "method": {"name": "r²SCAN+rVV10", "program": "dft", "known_error": "On compounds of Ce, Yb and the actinides in our tests, it told rightly whether a magnet has a net moment or is an antiferromagnet in 29 of 41, and gave moments to 30 of 43 that have no magnetic order."}, "notes": ["The moments are spins alone, and a site's is that within a sphere whose radius is about 0.4 of its atom's shortest bond.", "The values with spin–orbit coupling rest on a further run, with no atom moved and the spins started along c. All the others leave it out. A small change in an actinide's spin doesn't show that the coupling matters little.", "A partly filled 5f shell has several states in r²SCAN, and a calculation can end in one that is up to 0.1 eV per atom above the lowest, with another gap and another ranking of the magnetic orders.", "The moments on neptunium are the spins alone, without the orbital moment, which opposes the spin and is usually as large or larger. The real moments on neptunium, and their order, may be quite different, or they may vanish.", "r²SCAN puts the filled 5f levels of neptunium too high and the empty ones too low, so the real gap may be much wider than r²SCAN's, as it was by 1.5 to 2 eV in our tests of three dioxides.", "With spin–orbit coupling a gap in r²SCAN+rVV10 is usually too narrow, so it needn't be nearer the real one than the gap without."], "caution": "Some of these results are doubtful; see the notes after them.", "structure": {"cell": {"a": 7.432, "c": 12.584}, "sites": [["Tl", "2b", 0, 0, 0], ["Pb", "2c", "1/3", "2/3", 0.25], ["Np", "2d", "2/3", "1/3", 0.25], ["Cl", "12i", 0.014, 0.3732, 0.6284]], "relaxed_in": "r²SCAN+rVV10", "starting_structure": "a calculated one from the Alexandria database"}, "values": {"magnetic_order": "ferromagnetic", "kind_of_order_is_decided_in_this_method": false, "net_moment_μB_per_formula_unit": 4.0, "magnetisation_T": 0.15, "site_moments_μB": {"Np": 3.69}, "with_spin_orbit": {"sizes_of_spin_moments_μB": {"Np": 3.56}, "net_spin_moment_μB_per_formula_unit": 3.88}, "without_it_on_the_same_k_points": {"sizes_of_spin_moments_μB": {"Np": 3.69}, "net_spin_moment_μB_per_formula_unit": 4.0}, "list_of_orders_from_another_structure_or_filling": [{"order": "spins opposed in 2/3 of the Np–Np pairs at 7.48 Å and half at 7.56 Å", "energy_meV_per_magnetic_atom": -64}, {"order": "spins opposed in 2/3 of the Np–Np pairs at 7.48 Å and 1/3 at 7.56 Å", "energy_meV_per_magnetic_atom": -21}, {"order": "spins opposed in none of the Np–Np pairs at 7.48 Å and half at 7.56 Å", "energy_meV_per_magnetic_atom": -19.5}, {"order": "parallel spins", "energy_meV_per_magnetic_atom": 0}]}, "ground_state": {"method": "r²SCAN+rVV10", "program": "dft", "energy_above_hull_meV_per_atom": 90}, "notes_on_the_results": {"notes": ["By their coarse meshes of k-points, the list's energies can be several meV off.", "The magnetic order is undecided, since the lowest states are too close to rank with confidence. One of them has opposed spins and no net moment, and the values are for another.", "This is the lowest state found from six collinear starts. The list's distances and energies, per Np, are from rougher runs with fewer k-points, on the structure to which parallel spins first relaxed. With the two compared states relaxed and with the full k-points, the best other state lies 0.1 meV per Np higher. The list leaves out further states, from 0.0 up.", "Parallel spins gain 74 meV per Np by a distortion that changes the crystal's symmetry, to which an opposed order led, and the comparison allows for that. Much of that gain may come from another filling of the f orbitals, and not from the atoms' moves.", "A distortion to a lower symmetry strains the crystal by up to 0.8% and shifts atoms by up to 0.04 Å, which is averaged out in the structure that is given.", "The list is from before parallel spins gained 74 meV per Np, so its differences hold much of that gain, and aren't couplings of the spins."]}}